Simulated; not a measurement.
{"formula": "SrMoNiP2", "space_group": "I-4m2", "property": "Bader charges", "method": {"name": "r²SCAN, with Bader's analysis of the density", "program": "our DFT code", "known_error": "In our tests on over 100 crystals, our DFT code's and VASP's mean charges of an element differed by 0.01 e in the median, and by about 0.3 e at most, in perchlorates, where our DFT code's match a calculation with all the electrons."}, "notes": ["A Bader charge is not an oxidation state: in a salt it's usually smaller, and in an alloy it also counts how the atoms share the space.", "Our own script averages the atoms' charges, and gives any maximum of the density on a bond between two like atoms of a non-metal or metalloid to those atoms.", "Electrons between the atoms, as in an electride, count as an atom's unless the density has a maximum there."], "values": {"mean_charges_e": {"Sr": 1.45, "Mo": 0.7, "Ni": 0.01, "P": -1.07}, "mean_basin_volumes_Å3": {"Sr": 19.0, "Mo": 15.7, "Ni": 13.0, "P": 22.6}}, "structure": {"cell": {"a": 3.915, "c": 12.121}, "sites": [["Sr", "2a", 0, 0, 0], ["Mo", "2c", 0, 0.5, 0.25], ["Ni", "2d", 0, 0.5, 0.75], ["P", "4e", 0, 0, 0.3543]], "relaxed_in": "r²SCAN", "starting_structure": "a calculated one from the Alexandria database"}, "ground_state": {"method": "r²SCAN", "program": "our DFT code", "energy_above_hull_meV_per_atom": 24, "magnetic_order": "none"}, "run_times": {"this_property": ["Our DFT code, r²SCAN single point with Bader charges (5 atoms, 972 k-points): 20 s on 4 vCPUs (AMD EPYC)."]}}